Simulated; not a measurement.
{"material": "amorphous Ga₇Te₇₈Se₁₅", "family": "infrared chalcogenide glasses", "design": {"base": "Te", "second": "Ga", "second_percent": 7, "third": "Se", "third_percent": 15, "fourth": null, "fourth_percent": 0}, "nominal_atomic_percent": {"Ga": 7.0, "Se": 15.0, "Te": 78.0}, "method": "A learned potential (a NEP) made 4 melts of about 100 atoms at 1400 K. The DFT code then cooled them on r²SCAN+rVV10's own forces, from 1200 to 300 K at 14 K/ps under 0.3 GPa, at Γ, with large-core PAW datasets, a cutoff of 300 eV, a smearing of 0.15 eV, steps of 10 fs and a loose convergence of the electrons. It then relaxed the atoms and the volume at 0 K, with its usual datasets. The load was chosen to bring six trial glasses near their measured densities when a learned potential cooled them. So fast a quench leaves more disorder than a real glass has, and the composition may really crystallise or unmix. The DFT code calculated the cells in r²SCAN+rVV10 at Γ, without spin. A cell counts as relaxed if no force is over 0.15 eV/Å. A learned potential proposes how the ions follow a strain or a field, and directions in which it slides are pinned. That can leave one cell's modulus a fifth too high. The moduli are Voigt's averages, an upper bound. Neighbours are counted within 0.4 Å of the sum of their covalent radii but not across four-membered rings, and their means are over the atoms. The mean bond length averages each kind of bond's median. The formation energy is from the elements' crystals, in the same build and at the same cutoff but on their own k-meshes, with no correction. The electrons' responses are plain r²SCAN's. ε∞ and the Born charges are by perturbation theory, on a shifted 2×2×2 mesh. The spectrum is the DFT code's, of independent electrons on a 2×2×2 mesh, with the empty bands raised by HSE06's shift. Tauc's line is fitted where α is 100,000 to 400,000 per cm. The index is at 1550 nm, from that spectrum alone. The index leaves out the defects' absorption, below the Tauc gap or under 0.25 eV in r²SCAN. From that cut up to the foot of the range of Tauc's fit, or to 0.2 eV above the cut if that is higher, ε₂ is capped by a curve of Tauc's form, (1 − cut/E)², which is scaled to meet the spectrum there, so that ε₂ falls to zero with no step. That shape is a choice. The index's standard error holds the cut and the cap still. A nearly gapless cell's index can be a fifth from the others'. The gap between a cell's HSE06 levels is left out where its gap at Γ in r²SCAN+rVV10 is under 0.25 eV, as such a cell may have a lower state with spin. In plain r²SCAN the mean gap of the cells whose HSE06 gaps are given is 0.47 eV at Γ, but 0.24 eV on the spectrum's mesh, so a gap at Γ can overstate a cell's band gap.", "check_against_measurements": "None of these values has been checked against measurements.", "density_g_per_cm3": {"mean": 5.465, "standard_error": 0.03, "cells": 4}, "youngs_modulus_gpa": null, "refractive_index": {"mean": 4.158, "standard_error": 0.116, "cells": 4}, "tauc_gap_ev": {"mean": 0.765, "standard_error": 0.057, "cells": 4}, "mean_coordination": {"mean": 2.306, "standard_error": 0.032, "cells": 4}, "mean_bond_length_angstrom": {"mean": 2.711, "standard_error": 0.008, "cells": 4}, "formation_energy_ev_per_atom": {"mean": 0.013, "standard_error": 0.009, "cells": 4}, "reuss_lower_bound_on_youngs_modulus_gpa": null, "neighbours": {"Ga": {"Se": {"number": 1.929, "median_distance_angstrom": 2.416}, "Te": {"number": 2.071, "median_distance_angstrom": 2.64}}, "Se": {"Ga": {"number": 0.9, "median_distance_angstrom": 2.416}, "Se": {"number": 0.1, "median_distance_angstrom": 2.356}, "Te": {"number": 1.117, "median_distance_angstrom": 2.597}}, "Te": {"Ga": {"number": 0.186, "median_distance_angstrom": 2.64}, "Se": {"number": 0.215, "median_distance_angstrom": 2.597}, "Te": {"number": 1.788, "median_distance_angstrom": 2.815}}}, "spectrum": {"note": "Near and below the gap it includes the defect states that so fast a quench leaves. There one cell's transition can dominate, and so coarse a mesh can exaggerate it.", "photon_energy_ev": [0.3, 0.8, 1.3, 1.8, 2.3, 2.8, 3.3, 3.8], "epsilon_2": [0.0, 2.965, 7.305, 13.821, 17.011, 16.781, 14.132, 10.62]}, "each_cells_hse06_gap_between_levels_at_gamma_ev": [0.473, 0.366, null, 1.143], "hse06_shift_of_the_spectrum_ev": 0.318, "each_cells_refractive_index": [4.392, 3.978, 4.312, 3.932], "notes_on_the_results": {"why_null": "Values of youngs_modulus_gpa and reuss_lower_bound_on_youngs_modulus_gpa that aren't known to be sound are left out.", "remarks": ["Cell 1 gave no response to a field. Its gap in r²SCAN is under 0.25 eV, at Γ or on a 2×2×2 mesh, which is too narrow for a response to a field.", "Cell 2 gave no response to a field. Its gap in r²SCAN is under 0.25 eV, at Γ or on a 2×2×2 mesh, which is too narrow for a response to a field.", "Cell 3 gave no response to a field. Its gap in r²SCAN is under 0.25 eV, at Γ or on a 2×2×2 mesh, which is too narrow for a response to a field.", "HSE06's highest filled and lowest empty levels at Γ may be a defect's.", "HSE06's shift is how much further apart it puts the six levels on each side of the gap, on average, than r²SCAN does.", "Tauc's line is fitted to the cells' mean r²SCAN spectrum of independent electrons, raised by HSE06's shift, where α is 100,000 to 400,000 cm⁻¹.", "The cells that have a spectrum have a mean density of 5.465 g/cm³.", "These cells' mean spectrum absorbs at the index's wavelength (α is about 30,000 cm⁻¹, before any cap), so that figure is the real part.", "The index depends on the place and the shape of its cut. With a linear ramp from 0.2 eV below the cut to 0.2 eV above it, in place of the cap, it would be 4.227."]}, "run_times": ["melt and quench on a learned NEP in LAMMPS, and an anneal on PET-MAD-S 1.6, of which only 4 hot melts are used here, 6 runs (97 to 102 atoms): 1,160 to 1,408 s each on 4 vCPUs (AMD EPYC).", "r²SCAN+rVV10 dynamics in the DFT code, for one of a quench's four stages, 16 runs (97 to 102 atoms): 196 to 362 s each on one H100.", "r²SCAN+rVV10 relaxation, 4 runs (97 to 102 atoms): 290 to 588 s each on 8 vCPUs (Intel Xeon).", "r²SCAN optical spectrum and HSE06 levels in the DFT code, 4 runs (97 to 102 atoms): 116 to 387 s each on 16 vCPUs (AMD EPYC, Intel Xeon).", "r²SCAN+rVV10 elastic constants in the DFT code, with the ions' moves proposed by the learned potential PET-MAD-S 1.6, 4 runs (97 to 102 atoms): 462 to 676 s each on 16 vCPUs (Intel Xeon).", "r²SCAN response to a field in the DFT code (102 atoms): 42 s on one H100.", "r²SCAN+rVV10 force constants in the DFT code, along moves proposed by the learned potential PET-MAD-S 1.6 (102 atoms): 164 s on 16 vCPUs (AMD EPYC)."]}